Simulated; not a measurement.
{"formula": "Ag2CuP2O7", "space_group": "C2/c", "property": "refractive index and optical absorption", "method": {"name": "r²SCAN by independent particles, moved to HSE06's gap, without excitons, local fields, phonons or spin–orbit coupling", "program": "dft", "known_error": "We have no test on magnets, and in our tests on 54 other crystals with direct gaps over 1.2 eV, it missed the refractive index measured below the gap by 3% on average."}, "notes": ["The onsets share the error of HSE06's gap. In our tests on nine magnetic oxides of copper, HSE06's gap was always wider than the measured one, by 1.4 eV on average.", "Coordinates of k are in the reciprocal axes of the conventional cell.", "The remaining notes are on the crystal's structure and ground state.", "r²SCAN can choose the wrong magnetic order, or give one to a crystal that really has none."], "caution": "Some of these results are doubtful; see the notes after them.", "values": {"refractive_index_at_long_wavelengths": 1.78, "electronic_permittivity": 3.18, "refractive_index_at_589_nm": 1.84, "refractive_index_at_589_nm_by_polarisation": {"along c": 1.81, "along b": 1.85, "perpendicular to the bc plane": 1.85}, "birefringence_at_long_wavelengths": 0.032, "birefringence_at_589_nm": 0.04, "abbe_number": 16, "onset_of_direct_absorption_at_1_per_μm_eV": 3.33, "onset_above_band_gap_eV": 0.04, "onset_of_direct_absorption_at_10_per_μm_eV": 3.38, "direct_absorption_at_589_nm_per_μm": 0, "efficiency_of_an_ideal_solar_cell_0.5_μm_thick_by_direct_absorption_percent": 2.1}, "structure": {"cell": {"a": 16.031, "b": 5.438, "c": 8.487, "beta": 119.45}, "sites": [["Ag", "8f", 0.2355, 0.1574, 0.2857], ["Cu", "4a", 0, 0, 0], ["P", "8f", 0.1007, 0.3428, 0.8455], ["O", "4e", 0, 0.5091, 0.25], ["O", "8f", 0.1005, 0.1898, -0.0027], ["O", "8f", 0.1014, 0.1821, 0.6976], ["O", "8f", 0.1802, 0.4711, 0.4181]], "relaxed_in": "r²SCAN", "starting_structure": "a calculated one from the Materials Project"}, "ground_state": {"method": "r²SCAN", "program": "dft", "energy_above_hull_meV_per_atom": 0, "magnetic_order": "antiferromagnetic"}, "notes_on_the_results": {"notes": ["Every transition is moved up by 2.03 eV, which makes the least direct gap 3.33 eV, as in HSE06. The band gap in HSE06 is 3.29 eV, and without phonons nothing is absorbed between the two.", "The transition across r²SCAN's least direct gap, at a point near k = (0.26, 0.13, 0.32), is weak: its Kane energy 2|p|²/m is 0.03 eV, as a mean over polarisations. No transition at that point up to 3.0 eV higher has a mean Kane energy of 1 eV. But absorption is strong just above that gap, so the transition across the least direct gap doesn't describe the edge.", "Up to 10 eV, the mean ε₂, smoothed, has peaks of 2.5 at 3.5 eV and 0.98 at 6.1 eV.", "The shift exceeds the gap that it corrects, so the strength of the absorption near the edge is uncertain. Where that absorption is strong, the index is uncertain too, even at long wavelengths. In a magnet one shift for all transitions is crude, and those within an ion's own shell, which colour many such crystals, are missing.", "The remaining notes are on the crystal's structure and ground state.", "Without a U, the gap in r²SCAN of a compound with moments on an open d shell can be several times too narrow."]}, "run_times": {"this_property": ["HSE06 single point with band energies (24 atoms, 30 k-points, bands at 7 k-points, spin-polarised): 2.4 min on 16 vCPUs (AMD EPYC).", "r²SCAN single point with independent-particle optics, 2 runs (24 atoms, 120 k-points, spin-polarised): 93 s (1 k-point for the optics, 31 empty bands) and 19 min (70 empty bands) on 16 vCPUs (AMD EPYC).", "Together these used 6.2 vCPU-hours."]}}